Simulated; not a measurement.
{"formula": "LaAl2Ge2", "space_group": "P-3m1", "property": "orbital make-up of the electronic states", "method": {"name": "r²SCAN, with Löwdin's projections of the states", "program": "our DFT code", "known_error": "In our tests on 61 crystals, our DFT code and VASP agreed within 0.05 eV on a centre and 1 point on a share nine times in ten, but another choice of orbitals often changes a share by 10 to 60% of itself, and typically moves a centre by 0.1 eV, or by 0.3 for an early metal's d and 0.7 for a metal's p."}, "notes": ["Our DFT code projects the states on free atoms' orbitals, made orthogonal by Löwdin's method, and our own script averages over energy, so counts and shares are approximate.", "A shell's centre is the mean energy of the middle 80% of its filled states, over all its element's atoms, and its marks are the means around their 10% and 90% points. Its count includes its share of the bonds, so a formally empty shell has one too.", "Energies are from the Fermi level, and states are counted down to −12 eV, or −17 for La 5d, Al 3p, Ge 4s and Ge 4p. A shell may have gaps between its marks, so its centre is a mean and needn't be a level. Weight in a distant band can pull a mark far out, and the centre too.", "Densities of states are of both spins, and are converged to about 5%, except beside narrow peaks and in dips. Those at the Fermi level are averaged over about 0.1 eV, so beside a steep edge they take in its tail.", "The rest of the states lies in shells that aren't named, such as most elements' outer s, or in no orbital, as between the atoms. Most metals' empty p shells aren't projected on, so their neighbours' counts and shares take in part of that weight.", "The d shell of La is wide enough to take in part of the neighbours' states, so its weight in the filled states and at the Fermi level can be too high.", "The f shell of La is empty in the free atom, so its count is mixed in from other states, and its weight in the filled states and at the Fermi level depends much on the projection."], "structure": {"cell": {"a": 4.286, "c": 7.069}, "sites": [["La", "1a", 0, 0, 0], ["Al", "2d", "1/3", "2/3", 0.3643], ["Ge", "2d", "1/3", "2/3", 0.7271]], "relaxed_in": "r²SCAN", "starting_structure": "a measured one from the Crystallography Open Database"}, "values": {"filled_shells": {"La 5d": {"electrons_per_atom": 2.2, "centre_eV": -2.8, "lower_mark_eV": -7.7, "upper_mark_eV": -0.4}, "La 4f": {"electrons_per_atom": 0.2, "centre_eV": -2.02, "lower_mark_eV": -5.3, "upper_mark_eV": -0.2}, "Al 3p": {"electrons_per_atom": 1.8, "centre_eV": -4.79, "lower_mark_eV": -10.0, "upper_mark_eV": -1.8}, "Ge 4s": {"electrons_per_atom": 1.2, "centre_eV": -9.25, "lower_mark_eV": -11.0, "upper_mark_eV": -4.6}, "Ge 4p": {"electrons_per_atom": 3.1, "centre_eV": -3.35, "lower_mark_eV": -6.0, "upper_mark_eV": -1.5}}, "states_at_the_fermi_level_per_eV_per_atom": 0.35, "mean_states_per_eV_per_atom_in_ranges_from_the_fermi_level": {"−1.5 to 0 eV": 0.2, "−0.3 to 0 eV": 0.3, "0 to 0.3 eV": 0.42, "0 to 1.5 eV": 0.64}, "shares_at_the_fermi_level_percent": {"La 5d": 41, "Al 3p": 15, "Ge 4p": 15, "La 4f": 6, "Ge 4s": 5, "the rest": 17}, "states_at_the_fermi_level_per_eV_per_atom_of_its_element": {"La 5d": 0.72, "La 4f": 0.11, "Al 3p": 0.13, "Ge 4s": 0.043, "Ge 4p": 0.13}}, "ground_state": {"method": "r²SCAN", "program": "our DFT code", "energy_above_hull_meV_per_atom": 0, "magnetic_order": "none"}, "notes_on_the_results": {"notes": ["Within 1.5 eV of the Fermi level the density of states, per eV and atom and averaged over about 0.1 eV, is highest (1.21) at the upper end of that range. Within 1.5 eV of the Fermi level it is lowest (0.084) at −1.00 eV."]}, "run_times": {"this_property": ["Our DFT code, r²SCAN single point with density of states (5 atoms, 500 k-points, 3,240-point k-mesh for the density of states): 13 s on 4 vCPUs (AMD EPYC)."]}}